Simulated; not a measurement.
{"formula": "V2O3(OH)2", "space_group": "C2/m", "property": "refractive index and optical absorption", "method": {"name": "r²SCAN+U+rVV10 by independent particles, moved to HSE06's gap, without excitons, local fields, phonons or spin–orbit coupling", "program": "dft", "known_error": "We have no test on magnets, and in our tests on 54 other crystals with direct gaps over 1.2 eV, it missed the refractive index measured below the gap by 3% on average."}, "notes": ["HSE06 can hold up moments and open a false gap in a compound that is really a metal, as many with one d electron or a mixed valence are.", "The onsets share the error of HSE06's gap. In our tests on seven magnetic oxides of Ti or V, HSE06's gap was 0.9 to 2.2 eV wider than the measured one.", "Coordinates of k are in the reciprocal axes of the conventional cell.", "The remaining notes are on the crystal's structure and ground state.", "r²SCAN+U+rVV10 can choose the wrong magnetic order, or give one to a crystal that really has none.", "A U can give moments to a compound with one d electron that really has none, as it does the metal SrVO₃, and VO₂, whose ions really pair."], "caution": "Some of these results are doubtful; see the notes after them.", "structure": {"cell": {"a": 11.591, "b": 2.995, "c": 4.919, "beta": 92.39}, "sites": [["V", "4i", 0.1441, 0, 0.8905], ["O", "2a", 0, 0, 0], ["O", "4i", 0.3116, 0, 0.8629], ["O", "4i", 0.3698, 0, 0.3604], ["H", "4i", 0.3558, 0, 0.5601]], "relaxed_in": "r²SCAN+U+rVV10 (U = 1 eV on V)", "starting_structure": "a calculated one from the Materials Project"}, "values": {"refractive_index_at_long_wavelengths": 2.23, "electronic_permittivity": 4.96, "refractive_index_at_589_nm": 2.38, "refractive_index_at_589_nm_by_polarisation": {"at 17° from c": 2.08, "along b": 2.39, "at 15° from a": 2.63}, "birefringence_at_long_wavelengths": 0.458, "birefringence_at_589_nm": 0.557, "abbe_number": null, "onset_of_direct_absorption_at_1_per_μm_eV": 2.64, "onset_above_band_gap_eV": 0.34, "onset_of_direct_absorption_at_10_per_μm_eV": 2.77, "direct_absorption_at_589_nm_per_μm": 0, "efficiency_of_an_ideal_solar_cell_0.5_μm_thick_by_direct_absorption_percent": 8.4}, "ground_state": {"method": "r²SCAN+U+rVV10", "program": "dft", "energy_above_hull_meV_per_atom": 43, "magnetic_order": "ferromagnetic", "kind_of_order_is_decided_in_this_method": false}, "notes_on_the_results": {"notes": ["Every transition is moved up by 1.57 eV, which makes the least direct gap 2.63 eV, as in HSE06. The band gap in HSE06 is 2.30 eV, and without phonons nothing is absorbed between the two.", "The transition across r²SCAN+U+rVV10's least direct gap, at a point near k = (1, 0.33, −0.5), is weak: its Kane energy 2|p|²/m is 0.02 eV, as a mean over polarisations. The first transition at that point whose mean Kane energy is 1 eV or more lies 1.92 eV higher.", "The polarisations' onsets lie close together: their spread, from where one reaches 1 per μm to where all do, is 0.05 eV.", "Up to 10 eV, the mean ε₂, smoothed, has 6 peaks, of which the lowest in energy and the most prominent are 2.5 at 2.9 eV, 4.6 at 4.6 eV, 5.5 at 5.6 eV and 5.5 at 8.7 eV.", "The mean index rises by 0.2301 from 656 to 486 nm, for an Abbe number of 6.0, which doesn't count, since the crystal absorbs at or near those wavelengths.", "Sunlight (AM1.5G) offers 9.0 mA/cm² above the band gap of 2.30 eV, of which a film 500 nm thick on a mirror, with no reflection at its front, absorbs 4.6 by direct transitions. With only the radiative loss of a perfect absorber with that gap, a film's efficiency would be 8.4%. With so indirect a gap a real film also absorbs with a phonon's help, as silicon does, and could be far more efficient. That is as uncertain as the absorption near the edge.", "The shift exceeds the gap that it corrects, so the strength of the absorption near the edge is uncertain. Where that absorption is strong, the index is uncertain too, even at long wavelengths. In a magnet one shift for all transitions is crude, and those within an ion's own shell, which colour many such crystals, are missing. Local fields would lower the index and the absorption most for light polarised perpendicular to its layers. In our tests on four layered semiconductors, that index less the one within the layers was 0.2 to 0.6 too high, so a large birefringence may be half the real one, and a small one many times too small or of the wrong sign.", "The remaining notes are on the crystal's structure and ground state.", "The magnetic order is undecided, since the lowest states are too close to rank with confidence.", "The gap depends on the order: in r²SCAN+U+rVV10 and on the same k-points, another state, with opposed spins and no net moment, has a gap that is 0.11 eV wider."]}, "run_times": {"this_property": ["HSE06 single point with band energies (9 atoms, 135 k-points, bands at 13 k-points, spin-polarised): 33 s on 16 vCPUs (AMD EPYC).", "r²SCAN+U+rVV10 single point with independent-particle optics, 2 runs (9 atoms, 640 k-points, spin-polarised): 25 s (1 k-point for the optics, 22 empty bands) and 88 s (32 empty bands) on 16 vCPUs (AMD EPYC).", "Together these used 39 vCPU-minutes."]}}